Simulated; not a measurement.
{"formula": "BaSe2F10", "space_group": "C2/c", "property": "electric field gradients and quadrupole couplings", "method": {"name": "r²SCAN+rVV10", "program": "dft", "known_error": "In our tests on 74 crystals, 83 quadrupole couplings of various elements lay typically 10% from the measured ones, and within 25% four times in five, though small ones can be far off."}, "notes": ["The gradients are for atoms at rest. Vzz is the tensor's principal value of largest size. A coupling is the size of eQVzz/h, for the isotope's tabulated quadrupole moment Q (Stone, IAEA, INDC(NDS)-0833, 2021). A site's number counts its element's sites in the structure's order.", "The remaining notes are on the crystal's structure and ground state.", "The gap of a halide in r²SCAN+rVV10 is typically 25 to 35% too narrow, by our tests."], "caution": "Some of these results are doubtful; see the notes after them.", "structure": {"cell": {"a": 16.616, "b": 4.703, "c": 10.054, "beta": 112.97}, "sites": [["Ba", "4e", 0, 0.0431, 0.25], ["Se", "8f", 0.1563, 0.4237, 0.5705], ["F", "8f", 0.058, 0.2469, 0.5496], ["F", "8f", 0.0783, 0.4422, 0.8786], ["F", "8f", 0.112, 0.2989, 0.1521], ["F", "8f", 0.1699, 0.0979, 0.4744], ["F", "8f", 0.1985, 0.2433, 0.7399]], "relaxed_in": "r²SCAN+rVV10", "starting_structure": "a guess, made by putting other elements into another crystal's structure, and relaxing or resizing it with learned potentials"}, "values": {"sites": {"Ba": {"Vzz_1e21_V_per_m2": -5.66, "asymmetry": 0.83, "Vzz_axis": "along b", "isotope": "137Ba", "quadrupole_coupling_size_MHz": 32.3, "highest_NQR_line_MHz": 17.9}, "Se": {"Vzz_1e21_V_per_m2": -20.0, "asymmetry": 0.08}, "F1": {"Vzz_1e21_V_per_m2": 23.7, "asymmetry": 0.13}, "F2": {"Vzz_1e21_V_per_m2": 13.4, "asymmetry": 0.25}, "F3": {"Vzz_1e21_V_per_m2": 17.6, "asymmetry": 0.04}, "F4": {"Vzz_1e21_V_per_m2": 15.7, "asymmetry": 0.16}, "F5": {"Vzz_1e21_V_per_m2": 19.6, "asymmetry": 0.06}}}, "ground_state": {"method": "r²SCAN+rVV10", "program": "dft", "energy_above_hull_meV_per_atom": 0, "magnetic_order": "none"}, "notes_on_the_results": {"notes": ["Where the asymmetry is near 1, Vzz's sign and axis say little."]}, "run_times": {"this_property": ["r²SCAN+rVV10 single point with electric field gradients (26 atoms, 108 k-points): 18 s on 16 vCPUs (AMD EPYC)."]}}